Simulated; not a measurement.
{"formula": "Sr5Ca2Bi5", "space_group": "C2/m", "property": "plasma frequency and Fermi velocity", "method": {"name": "r²SCAN+rVV10", "program": "The DFT code and BoltzTraP2 26.3.1", "known_error": "In our tests on 28 metals, its plasma frequencies missed the measured ones by 13% in the median and were mostly too high, most of all in the magnets Fe and FeSn, at 1.7 and 2.6 times the measured."}, "notes": ["BoltzTraP2 interpolated the bands from 348 irreducible k-points. The sums over the Fermi surface are at 300 K, without spin–orbit coupling. The plasma frequency is Drude's, unscreened. All electrons are taken to have one mean free path λ, which isn't calculated. Correlations that make electrons heavier are left out."], "caution": "Some of these results are doubtful; see the notes after them.", "structure": {"cell": {"a": 16.275, "b": 4.526, "c": 13.534, "beta": 107.27}, "sites": [["Sr", "2a", 0, 0, 0], ["Sr", "4i", 0.1594, 0, 0.5511], ["Sr", "4i", 0.247, 0, 0.8576], ["Ca", "4i", 0.4525, 0, 0.7103], ["Bi", "2d", 0, 0.5, 0.5], ["Bi", "4i", 0.1896, 0, 0.3034], ["Bi", "4i", 0.3889, 0, 0.0914]], "relaxed_in": "r²SCAN+rVV10", "starting_structure": "a calculated one from the Alexandria database"}, "values": {"plasma_frequency_eV": 1.96, "rms_fermi_velocity_1e5_m_per_s": 4.76, "resistivity_times_mean_free_path_1e-16_ohm_m2": 67.5, "lowest_plasma_frequency_eV": 0.17, "highest_plasma_frequency_eV": 3.38, "resistivity_times_mean_free_path_along_best_axis_1e-16_ohm_m2": 22.9, "resistivity_times_mean_free_path_along_worst_axis_1e-16_ohm_m2": null}, "ground_state": {"method": "r²SCAN+rVV10", "program": "dft", "energy_above_hull_meV_per_atom": 90, "magnetic_order": "none"}, "notes_on_the_results": {"notes": ["The plasma frequency is 3.38 eV along b, 0.28 at 15° from a and 0.17 at 15° from the normal to the ab plane, with a root mean square of 1.96. On their own k-mesh, these sums have 0.26 states per eV and atom at the Fermi level.", "The resistivity times λ is 22.9 × 10⁻¹⁶ Ω m² along b, 1800 at 5° from [10−1] and 3900 at 6° from [101], with a harmonic mean of 67.5. A product of over 999 isn't given as a value, since it is only rough, and the k-mesh's noise can make it far too low.", "A plasma frequency under 0.2 eV may be mostly the k-mesh's noise.", "Its free electrons move almost only along one direction. Such a metal often opens a gap by a Peierls distortion, which needs a larger cell or less symmetry than the relaxation allows."]}, "run_times": {"this_property": ["r²SCAN+rVV10 single point with band energies, 5 runs (12 atoms, 120 k-points): from 14 s (bands at 50 k-points) to 32 s (bands at 348 k-points) on 16 vCPUs (AMD EPYC), summing to 2.3 min.", "BoltzTraP2, band interpolation and Boltzmann transport, 3 runs (12 atoms, 7 bands): from 3 s (50 irreducible k-points) to 3 s (348 irreducible k-points) on 4 vCPUs, summing to 9 s.", "Together these used 37 vCPU-minutes."]}}